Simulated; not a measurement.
{"formula": "Sc5CoAl4", "space_group": "P4/mmm", "property": "electric field gradients and quadrupole couplings", "method": {"name": "r²SCAN", "program": "dft", "known_error": "In our tests on 74 crystals, none a known magnet or with a U, 83 quadrupole couplings lay typically 10% from the measured ones, but small ones can be far off, and in four salts with nearly degenerate d orbitals Fe's Mössbauer splittings were mostly 1.6 to 3 times too large."}, "notes": ["The gradients are for atoms at rest. Vzz is the tensor's principal value of largest size. A coupling is the size of eQVzz/h, for the isotope's tabulated quadrupole moment Q (Stone, IAEA, INDC(NDS)-0833, 2021). A site's number counts its element's sites in the structure's order.", "The gradients are those of the magnetic state, whose order, uneven filling of the orbitals or slight distortion can give a site a gradient or an asymmetry that the structure's symmetry forbids. Where it makes a site's atoms differ, the largest is given. An NQR line leaves out the hyperfine field of that order, which would split it.", "The remaining notes are on the crystal's structure and ground state.", "r²SCAN puts the magnetic metals Cr, Fe and Co too low in energy beside many of their compounds, so one that has been made can seem unstable, most of all where that element is among its competing phases.", "r²SCAN can give a metal moments that are too large, or that the real one lacks, and can choose the wrong order."], "caution": "Some of these results are doubtful; see the notes after them.", "structure": {"cell": {"a": 3.279, "c": 17.245}, "sites": [["Sc", "1a", 0, 0, 0], ["Sc", "2g", 0, 0, 0.207], ["Sc", "2g", 0, 0, 0.4135], ["Co", "1d", 0.5, 0.5, 0.5], ["Al", "2h", 0.5, 0.5, 0.1036], ["Al", "2h", 0.5, 0.5, 0.3103]], "relaxed_in": "r²SCAN", "starting_structure": "a calculated one from the Alexandria database"}, "values": {"sites": {"Sc1": {"Vzz_1e21_V_per_m2": 0.39, "asymmetry": 0.0, "isotope": "45Sc", "quadrupole_coupling_size_MHz": 2.07, "highest_NQR_line_MHz": 0.444}, "Sc2": {"Vzz_1e21_V_per_m2": 0.4, "asymmetry": 0.0, "isotope": "45Sc", "quadrupole_coupling_size_MHz": 2.11, "highest_NQR_line_MHz": 0.452}, "Sc3": {"Vzz_1e21_V_per_m2": 1.1, "asymmetry": 0.0, "isotope": "45Sc", "quadrupole_coupling_size_MHz": 5.85, "highest_NQR_line_MHz": 1.25}, "Co": {"Vzz_1e21_V_per_m2": 0.24, "asymmetry": 0.0, "isotope": "59Co", "quadrupole_coupling_size_MHz": 2.43, "highest_NQR_line_MHz": 0.521}, "Al1": {"Vzz_1e21_V_per_m2": -0.44, "asymmetry": 0.0, "Vzz_axis": "along c", "isotope": "27Al", "quadrupole_coupling_size_MHz": 1.57, "highest_NQR_line_MHz": 0.472}, "Al2": {"Vzz_1e21_V_per_m2": -0.47, "asymmetry": 0.0, "Vzz_axis": "along c (towards a neighbouring Co)", "isotope": "27Al", "quadrupole_coupling_size_MHz": 1.66, "highest_NQR_line_MHz": 0.498}}}, "ground_state": {"method": "r²SCAN", "program": "dft", "energy_above_hull_meV_per_atom": 3, "magnetic_order": "ferromagnetic"}, "notes_on_the_results": {"notes": ["By Löwdin's projections, Al1's p orbital along the axis of Vzz holds 0.87 electrons, and the two across it 0.82 each on average; Al2's p orbital along the axis of Vzz holds 0.93 electrons, and the two across it 0.83 each on average. These counts move charge from anions to cations, so they compare only between sites with like neighbours, and to about 0.03 electron. In our tests an imbalance of under 0.2 electron followed the gradient poorly.", "At Sc1, Sc2, Sc3 and Co, a coarser mesh of k-points may change the gradient by up to a quarter, or by 0.04 × 10²¹ V/m² where it is small."]}, "run_times": {"this_property": ["r²SCAN single point with electric field gradients, 2 runs (10 atoms, spin-polarised): 28 s (1,024 k-points) and 43 s (2,166 k-points) on 16 vCPUs (AMD EPYC).", "r²SCAN single point (10 atoms, 484 k-points, spin-polarised): 25 s on 16 vCPUs (AMD EPYC).", "Together these used 26 vCPU-minutes."]}}